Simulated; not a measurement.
{"formula": "WMoTe4", "space_group": "Cmm2", "property": "electronic permittivity and Born charges", "method": {"name": "HSE06 perturbation theory, with the ions held, on the structure from r²SCAN+rVV10", "program": "dft", "known_error": "In our tests of HSE06 on 19 crystals without moments, the electronic permittivity was typically 2% from the measured one, and at worst 35% too low."}, "notes": ["The indices and the reflectance, at normal incidence, hold well below the gap and above the vibrations, and the polarisability is by Clausius and Mossotti's relation. A single permittivity is a mean over directions, and the single index and the reflectance follow from the mean electronic permittivity. The principal indices are listed lowest first, and the birefringence is their spread.", "Tensors have x along a and y in the plane of a and b, and a Born tensor is that of the atom at its site's listed position, with a row for each direction of the field. An element's sites are numbered in the structure's order.", "The structure's stability wasn't tested in HSE06.", "The values leave out spin–orbit coupling.", "The remaining notes are on the crystal's structure and ground state.", "Without spin–orbit coupling, a narrow gap in r²SCAN+rVV10 of a compound of Sb, Te, Hg or Tl can be too wide as well as too narrow.", "With spin–orbit coupling a gap in r²SCAN+rVV10 is usually too narrow, so it needn't be nearer the real one than the gap without."], "caution": "Some of these results are doubtful; see the notes after them.", "values": {"electronic_permittivity": 13.7, "refractive_index": 3.71, "principal_refractive_indices": [2.664, 4.109, 4.148], "birefringence": 1.484, "reflectance_below_the_gap": 0.331, "electronic_polarisability_Å3_per_formula_unit": 30.5, "electronic_permittivity_tensor": [[17.2, 0, 0], [0, 7.1, 0], [0, 0, 16.9]], "born_charges_e": [{"site": "W", "mean": -1.97, "tensor": [[-2.65, 0, 0], [0, -0.88, 0], [0, 0, -2.39]]}, {"site": "Mo", "mean": -2.69, "tensor": [[-3.23, 0, 0], [0, -1.34, 0], [0, 0, -3.5]]}, {"site": "Te1", "mean": 1.22, "tensor": [[1.53, 0, 0], [0, 0.55, -0.01], [0, -0.05, 1.57]]}, {"site": "Te2", "mean": 1.11, "tensor": [[1.41, 0, 0], [0, 0.56, -0.05], [0, 0.07, 1.37]]}]}, "structure": {"cell": {"a": 3.553, "b": 14.522, "c": 6.121}, "sites": [["W", "2a", 0, 0, 0], ["Mo", "2b", 0, 0.5, 0.4983], ["Te", "4e", 0, 0.1238, 0.3332], ["Te", "4e", 0, 0.3766, 0.8327]], "relaxed_in": "r²SCAN+rVV10", "starting_structure": "a calculated one from the Open Quantum Materials Database"}, "ground_state": {"method": "r²SCAN+rVV10", "program": "dft", "energy_above_hull_meV_per_atom": 25, "magnetic_order": "none"}, "notes_on_the_results": {"notes": ["Those differ slightly, which adds to the error of any difference between the runs, and can by itself fail a check.", "The field's k-mesh was a little too coarse. So HSE06's response is corrected by two thirds of the change that r²SCAN shows from that mesh to a converged one, since HSE06's electronic permittivity changed by about that share in our tests. Uncorrected, the mean electronic permittivity is 13.33.", "Light that passes straight through the layers has indices of 4.109 and 4.148, which differ by 0.039.", "Where the gap without exact exchange is narrow or closed, as it is here, HSE06's electronic permittivity can be far off.", "The remaining notes are on the crystal's structure and ground state.", "In a separate calculation of its elastic constants at 0 K, a strain lowered the structure's energy, so it came out mechanically unstable. These values are for it undistorted.", "Another structure of this formula, one from Alexandria in space group Cm, lies 16 meV per atom below the crystal."]}, "run_times": {"this_property": ["HSE06 single point (6 atoms, 48 k-points): 13 s on 16 vCPUs (AMD EPYC).", "HSE06 DFPT permittivity and Born charges with their ground state (6 atoms, 48 k-points): 9.2 min on 16 vCPUs (AMD EPYC).", "r²SCAN DFPT permittivity and Born charges with their ground state (6 atoms, 48 k-points): 59 s on 4 vCPUs (AMD EPYC).", "r²SCAN DFPT permittivity and Born charges with their ground state (6 atoms, 160 k-points, further k-points of its own for the field's response): 25 s on 16 vCPUs (AMD EPYC).", "Together these used 2.7 vCPU-hours."]}}